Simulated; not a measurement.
{"formula": "NiPt3B2", "space_group": "Pm", "property": "Bader charges", "method": {"name": "r²SCAN, with Bader's analysis of the density", "program": "our DFT code", "known_error": "In our tests on over 100 crystals, our DFT code's and VASP's mean charges of an element differed by 0.01 e in the median, and by about 0.3 e at most, in perchlorates, where our DFT code's match a calculation with all the electrons."}, "notes": ["Sites are numbered by element in the order of the structure's list, and are given only where an element's atoms differ by 0.05 e or more.", "A Bader charge is not an oxidation state: in a salt it's usually smaller, and in an alloy it also counts how the atoms share the space.", "Our own script averages the atoms' charges, and gives any maximum of the density on a bond between two like atoms of a non-metal or metalloid to those atoms.", "Electrons between the atoms, as in an electride, count as an atom's unless the density has a maximum there.", "The values leave out spin–orbit coupling."], "values": {"mean_charges_e": {"Ni": 0.28, "Pt": -0.29, "B": 0.3}, "charges_of_unlike_sites_e": {"Pt1": -0.29, "Pt2": -0.24, "Pt3": -0.35, "B1": 0.36, "B2": 0.24}, "mean_basin_volumes_Å3": {"Ni": 10.5, "Pt": 16.8, "B": 6.2}}, "structure": {"cell": {"a": 4.141, "b": 3.221, "c": 5.497, "beta": 91.38}, "sites": [["Ni", "1a", 0, 0, 0], ["Pt", "1a", 0.4896, 0, 0.3173], ["Pt", "1b", -0.0043, 0.5, 0.5258], ["Pt", "1b", 0.512, 0.5, 0.8673], ["B", "1a", 0.721, 0, 0.6734], ["B", "1b", 0.2048, 0.5, 0.1744]], "relaxed_in": "r²SCAN", "starting_structure": "a calculated one from the Open Quantum Materials Database"}, "ground_state": {"method": "r²SCAN", "program": "our DFT code", "energy_above_hull_meV_per_atom": 46, "magnetic_order": "none"}, "notes_on_the_results": {"notes": ["The remaining notes are on the crystal's structure and ground state.", "Another structure of this formula, one from Alexandria in space group C2/m, lies 35 meV per atom below the crystal."]}, "run_times": {"this_property": ["Our DFT code, r²SCAN single point with Bader charges (6 atoms, 1,188 k-points): 45 s on 4 vCPUs (AMD EPYC)."]}}